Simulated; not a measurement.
{"what": "The passage of one W atom through monolayer 1H-MoS₂ with one S vacancy in the upper face.", "series": ["Metals through monolayer 1H-MoS₂ with one S vacancy in the upper face (the metal changes)", "W through monolayer 1H-MoS₂ with one S vacancy in the upper face, under biaxial tension (the strain changes)", "W through openings in monolayer 1H-MoS₂ (the opening changes)", "W through sheets with one chalcogen vacancy in the upper face (the sheet changes)"], "method": "Plane-wave PAW DFT in our DFT code, with a smooth cutoff about 450 eV, Gaussian smearing of 0.01 eV, a dipole correction and a search for lower electronic states at each minimum and top. Structures, and every value that names no other method, are from r²SCAN+rVV10 on Γ alone, at its own lattice constant. The values of HSE06+rVV10, rev-vdW-DF2, RPBE are single points at those structures, and not their own minima or saddles. HSE06's rVV10 has our DFT code's own fitted damping. RPBE has no dispersion. Each value under energies includes the change that r²SCAN+rVV10 gave on a Γ-centred 3×3 k-mesh. The periodic cell is neutral, with one guest, and the sheet free-standing, with no substrate, metal film or field. Energies are static, with no zero-point or thermal terms, and with collinear spin and no spin–orbit coupling.", "search": "The learned potential PET-MAD-S 1.6 proposed the structures: it dropped the atom on up to ten spots of each face (or of one, where they're alike) and put it at 16 random places in the sheet, all within 2.4 Å of the defect's middle, and relaxed 13 ways through, of which 3 had their minima relaxed in DFT. The minima and tops given here were then relaxed in r²SCAN+rVV10, with every atom free and the cell fixed, the tops by a climbing elastic band. The atom was also dropped into the widest channel in r²SCAN+rVV10 itself. The path is the lowest over all those hops, which may be joined through copies by symmetry. Hops that looked far lower than the highest weren't climbed. No path was tried on which the atom stays behind in place of one of the sheet's, so a lower route may exist. The landings and the path were chosen on the coarser k-mesh. In choosing the deepest minimum, one more within 0.15 eV of the lowest was also compared on the finer one.", "lab_check": "The barriers are unchecked, as we found no measured one for a metal's passage through a known opening. Against related measurements, mostly on supported sheets or bulk crystals, r²SCAN+rVV10 missed two of our marks. Taking a top under the free atom's energy plus 0.3 eV as passable, it gave 4 of 5 reported outcomes (3 of them inferred with DFT's help), but not the only one that was blocked, Au at bilayer silica. For K on graphene it gave a binding 46% (0.46 eV) stronger, and a height just over 7% lower, than those on graphite, against marks of 25% and 7%. It met our marks on 6 bond lengths in graphene's holes (1.2% off on average; 4 are EXAFS fits of N-doped carbon powders) and on adatoms' sites and magnetism (5 of 6 right, but not Co's site).", "known_errors": "The search can miss a lower path or minimum. A second one, with other random starts and twice the effort, moved 5 of 58 random cases' barriers by over 0.1 eV: one down by 0.4 eV (53%), and four up by 8 to 14%. Another learned potential led DFT to a barrier over 0.1 eV lower in 2 of 27 (by 4 to 5%), and to such a deeper minimum in 1 of 28 (by 7% of its binding). Cells about twice as large moved 10 barriers by 0.05 eV on average (1.5% of their mean, but 45% of the smallest), and their binding energies by up to 7%, though the cases that depend most on the k-mesh weren't among them. In 4 cases VASP, on the same structures, differed by up to 0.02 eV in the barrier (at most 8%) and up to 0.13 eV in the binding energy (29% of that one).", "definitions": "A minimum counts if the guest has pulled none of the sheet's atoms from its place and lies within 3.2 Å of the defect's axis, or else only where no other was found. A landing is the lowest such one that an atom dropped from that side relaxed into, which can lie within the sheet, or at which the proposed paths stopped at over 2.1 Å from the middle on that side, if the way from there has the same top. A barrier is the path's top over that landing, so it leaves out the energy to get away again afterwards. The binding energy is the free atom's and the empty sheet's, less that of the deepest minimum that counts, which needn't lie on the path. A height is over the sheet's middle plane, as that lies about the atom. The solid metal is bcc W.", "empty_sheet": {"cell": "Mo27S53", "unstrained_lattice_constant_A": 3.172, "faces_are_alike": false, "widest_straight_channel_radius_to_the_nuclei_A": 1.76, "cell_moment_muB": {"r²SCAN+rVV10": 0.0, "HSE06+rVV10": 0.0, "rev-vdW-DF2": 0.0, "RPBE": 0.0}, "highest_filled_and_lowest_empty_level_from_the_upper_vacuum_eV": {"r²SCAN+rVV10": [-6.08, -4.83], "HSE06+rVV10": [-6.37, -4.65]}, "about": "This is the lowest form that was found from starts near the plain cut. One whose atoms have hopped to other sites could be lower.", "largest_move_as_the_opening_relaxed_A": 0.1}, "free_atom_moment_muB": {"r²SCAN+rVV10": 6.0, "HSE06+rVV10": 6.0, "rev-vdW-DF2": 6.0, "RPBE": 6.0}, "outcome": "On the way from below the atom meets a trap, out of which it has to climb about 4.1 eV in r²SCAN+rVV10, more than the barrier from that side. In r²SCAN+rVV10 the cell's moment is 2 μB at the upper landing and 0 at the top, so the barrier assumes that the spin changes freely on the way.", "energies": {"barrier_from_above_eV": {"r²SCAN+rVV10": 3.1, "HSE06+rVV10": 2.84, "rev-vdW-DF2": 2.95, "RPBE": 3.22}, "barrier_from_below_eV": {"r²SCAN+rVV10": 2.56, "HSE06+rVV10": 2.11, "rev-vdW-DF2": 2.51, "RPBE": 2.8}, "binding_energy_eV": {"r²SCAN+rVV10": 4.7, "HSE06+rVV10": 4.92, "rev-vdW-DF2": 5.12, "RPBE": 3.96}, "top_over_the_free_atom_eV": {"r²SCAN+rVV10": -1.6, "HSE06+rVV10": -2.08, "rev-vdW-DF2": -2.17, "RPBE": -0.74}, "deepest_minimum_over_the_solid_metal_eV": {"r²SCAN+rVV10": 3.66}, "top_over_the_solid_metal_eV": {"r²SCAN+rVV10": 6.76}, "deepest_minimum_over_an_adatom_on_the_perfect_sheet_eV": {"r²SCAN+rVV10": -2.77, "HSE06+rVV10": -3.09, "rev-vdW-DF2": -2.99, "RPBE": -2.65}, "top_over_an_adatom_on_the_perfect_sheet_eV": {"r²SCAN+rVV10": 0.33, "HSE06+rVV10": -0.24, "rev-vdW-DF2": -0.03, "RPBE": 0.57}}, "rates": {"about": "log₁₀ of the passages a second of an atom at the upper landing, by Arrhenius's law with an assumed, and not calculated, attempt frequency of 10¹³ per second. It leaves out getting away on the far side, and the atom's leaving by easier ways.", "at_100_C": {"r²SCAN+rVV10": -28.9, "HSE06+rVV10": -25.4, "rev-vdW-DF2": -26.8, "RPBE": -30.5, "spread_in_decades": 5.1}, "at_400_C": {"r²SCAN+rVV10": -10.2, "HSE06+rVV10": -8.3, "rev-vdW-DF2": -9.1, "RPBE": -11.1, "spread_in_decades": 2.8}}, "landing_from_above": {"height_A": 1.89, "nearest_neighbours_A": {"Mo": [2.48, 2.7, 2.72], "S": [2.74, 2.74]}, "guest_hirshfeld_moment_muB": 1.67, "guest_bader_charge_e": 0.55, "largest_move_of_a_sheet_atom_A": 0.17, "cell_moment_muB": {"r²SCAN+rVV10": 2.0, "HSE06+rVV10": 2.0, "rev-vdW-DF2": 2.0, "RPBE": 2.0}, "highest_filled_and_lowest_empty_level_from_the_upper_vacuum_eV": {"r²SCAN+rVV10": [-5.13, -4.43], "HSE06+rVV10": [-5.52, -4.19]}}, "landing_from_below": {"nearest_neighbours_A": {"Mo": [2.2, 3.29, 3.29], "S": [2.27, 2.28, 2.28]}, "guest_hirshfeld_moment_muB": 0.0, "guest_bader_charge_e": 1.17, "sheet_bonds_opened": ["Mo–S from 2.37 to 3.50 Å", "Mo–S from 2.39 to 3.62 Å", "Mo–S from 2.39 to 3.62 Å"], "largest_move_of_a_sheet_atom_A": 1.04, "cell_moment_muB": {"r²SCAN+rVV10": 0.0, "HSE06+rVV10": 0.0, "rev-vdW-DF2": 0.0, "RPBE": 0.0}, "highest_filled_and_lowest_empty_level_from_the_upper_vacuum_eV": {"r²SCAN+rVV10": [-5.7, -4.89], "HSE06+rVV10": [-5.97, -4.72]}}, "top_of_the_path": {"height_A": 0.29, "nearest_neighbours_A": {"S": [2.32, 2.33, 2.6, 2.63], "Mo": [2.39, 2.56, 2.58]}, "guest_hirshfeld_moment_muB": 0.04, "guest_bader_charge_e": 0.98, "sheet_bonds_opened": ["Mo–S from 2.39 to 4.06 Å", "Mo–S from 2.39 to 3.60 Å"], "sheet_bonds_made": ["Mo–S from 3.89 to 2.50 Å", "Mo–S from 3.94 to 2.57 Å"], "largest_move_of_a_sheet_atom_A": 1.43, "cell_moment_muB": {"r²SCAN+rVV10": 0.0, "HSE06+rVV10": 0.0, "rev-vdW-DF2": 0.0, "RPBE": 0.0}, "highest_filled_and_lowest_empty_level_from_the_upper_vacuum_eV": {"r²SCAN+rVV10": [-5.46, -5.01], "HSE06+rVV10": [-5.79, -4.92]}, "energy_of_bending_the_sheet_alone_eV": 6.79}, "lower_minimum_with_an_atom_of_the_sheet_out_of_its_place": {"under_the_deepest_that_counts_eV": 1.1, "height_A": -0.12, "from_the_axis_A": 1.82, "nearest_neighbours_A": {"S": [2.37, 2.4, 2.4, 2.42, 2.42], "Mo": [2.57, 3.09, 3.1, 3.18, 3.18, 3.19, 3.2]}, "sheet_bonds_opened": ["Mo–S from 2.37 to 3.56 Å", "Mo–S from 2.39 to 4.61 Å", "Mo–S from 2.39 to 4.61 Å"]}, "path": {"about": "From above to below, in r²SCAN+rVV10, without the finer mesh. Energies count from the landing from above, and the images' include the smearing's entropy.", "steps": [{"minimum_eV": 0.0, "height_A": 1.89, "nearest_neighbours_A": {"Mo": [2.48, 2.7, 2.72], "S": [2.74, 2.74]}}, {"hop": "climbed", "top_eV": 3.02, "images_height_A": [1.89, 1.82, 1.61, 1.23, 1.03, 0.69, 0.66, 0.29, -0.01], "images_eV": [0.0, 0.06, 0.11, 1.87, 1.56, 1.88, 2.8, 3.02, 2.75], "images_cell_moment_muB": [2.0, 2.0, 0.0, 0.0, 0.0, 0.0, 0.0, 0.0, 0.0], "its_dips_relaxed": [{"minimum_eV": 1.56, "height_A": 1.03, "nearest_neighbours_A": {"S": [2.37, 2.44, 2.45, 2.54], "Mo": [2.43, 2.66, 2.78, 3.34]}}]}, {"minimum_eV": 2.75, "height_A": -0.01, "nearest_neighbours_A": {"S": [2.33, 2.35, 2.48, 2.5, 2.66], "Mo": [2.46, 2.48, 2.54]}}, {"hop": "climbed", "top_eV": 3.02, "images_height_A": [-0.01, -0.16, -0.76, -0.97, -0.69, -0.39, -0.09, -0.28], "images_eV": [2.75, 3.02, 2.13, 1.52, 1.8, 1.3, 1.23, 0.3], "images_cell_moment_muB": [0.0, 0.0, 0.0, 0.0, 0.0, 0.0, 0.0, 0.0], "its_dips_relaxed": [{"minimum_eV": 1.36, "height_A": -1.01, "nearest_neighbours_A": {"S": [2.28, 2.32, 2.42, 2.64, 2.7], "Mo": [2.44, 2.63, 2.75, 3.34]}}]}, {"minimum_eV": 0.3, "height_A": -0.28, "nearest_neighbours_A": {"S": [2.34, 2.34, 2.36, 2.4], "Mo": [2.59, 3.05, 3.11, 3.12, 3.15, 3.15, 3.18]}}, {"hop": "climbed", "top_eV": 2.31, "images_height_A": [-0.28, -0.1, -0.42, -0.62, -0.92, -1.0, -0.88, -0.33, -0.12], "images_eV": [0.3, 0.94, 1.38, 1.61, 2.31, 1.37, 0.5, -0.14, -1.1], "images_cell_moment_muB": [0.0, 0.0, 0.0, 0.0, 0.0, 0.0, 0.0, 0.0, 2.0]}, {"minimum_eV": -1.1, "height_A": -0.12, "nearest_neighbours_A": {"S": [2.37, 2.4, 2.4, 2.42, 2.42], "Mo": [2.57, 3.09, 3.1, 3.18, 3.18, 3.19, 3.2]}}, {"hop": "climbed", "top_eV": 0.82, "images_height_A": [-0.12, -0.17, -0.3, -0.43, -0.53, -1.0, -1.32, -1.46, -1.54], "images_eV": [-1.1, -0.96, -0.35, -0.29, -0.29, 0.22, 0.82, 0.58, 0.5], "images_cell_moment_muB": [2.0, 2.0, 2.0, 0.0, 0.0, 0.0, 0.0, 0.0, 0.0]}, {"minimum_eV": 0.5, "nearest_neighbours_A": {"Mo": [2.2, 3.29, 3.29], "S": [2.27, 2.28, 2.28]}}], "crosses_this_far_from_the_axis_A": 1.8, "higher_paths_tops_eV": [3.5, 4.02]}, "structures": {"about": "Cartesian positions in Å, from r²SCAN+rVV10, of the guest and of 24 of the sheet's atoms about its way.", "cell": [[14.276, 8.242, 0.0], [-14.276, 8.242, 0.0], [0.0, 0.0, 17.0]], "empty": ["Mo 3.14 -1.81 -0.03", "Mo 1.53 0.89 -0.08", "S 3.08 0.00 1.52", "S 3.16 0.02 -1.60", "Mo -1.53 0.89 -0.08", "S 0.00 0.00 -1.65", "S -1.54 2.67 1.52", "S -1.60 2.73 -1.60", "Mo 0.00 3.63 -0.03", "S 1.54 2.66 1.52", "S 1.60 2.73 -1.60", "Mo -1.58 -4.56 0.00", "Mo -3.14 -1.81 -0.03", "S -1.54 -2.66 1.52", "S -1.56 -2.75 -1.60", "Mo 1.58 -4.56 0.00", "Mo 0.00 -1.77 -0.08", "S 1.54 -2.66 1.52", "S 1.56 -2.75 -1.60", "S -4.72 -2.73 1.55", "S -4.76 -2.75 -1.55", "Mo -4.74 0.92 0.00", "S -3.08 0.00 1.52", "S -3.16 0.02 -1.60"], "landing_from_above": ["W -0.01 -0.34 1.75", "Mo 3.20 -1.82 -0.06", "Mo 1.57 0.87 -0.10", "S 3.11 -0.01 1.51", "S 3.22 0.00 -1.61", "Mo -1.57 0.87 -0.10", "S 0.00 0.02 -1.72", "S -1.53 2.64 1.53", "S -1.58 2.77 -1.58", "Mo 0.00 3.65 0.00", "S 1.54 2.65 1.53", "S 1.58 2.77 -1.59", "Mo -1.59 -4.55 -0.01", "Mo -3.20 -1.82 -0.06", "S -1.55 -2.60 1.48", "S -1.67 -2.79 -1.66", "Mo 1.58 -4.55 -0.01", "Mo 0.00 -1.84 -0.23", "S 1.54 -2.59 1.48", "S 1.67 -2.78 -1.66", "S -4.75 -2.73 1.54", "S -4.81 -2.77 -1.57", "Mo -4.76 0.91 0.00", "S -3.11 -0.01 1.51", "S -3.22 0.00 -1.61"], "landing_from_below": ["W 0.00 -1.74 -1.28", "Mo 3.17 -1.85 -0.05", "Mo 1.51 0.98 -0.19", "S 3.00 0.01 1.45", "S 3.19 0.02 -1.61", "Mo -1.51 0.98 -0.19", "S 0.00 0.39 -2.07", "S -1.52 2.68 1.47", "S -1.63 2.84 -1.66", "Mo 0.00 3.67 -0.09", "S 1.52 2.68 1.47", "S 1.63 2.84 -1.66", "Mo -1.60 -4.61 -0.03", "Mo -3.17 -1.85 -0.05", "S -1.72 -2.82 1.66", "S -1.87 -2.93 -1.82", "Mo 1.60 -4.61 -0.03", "Mo 0.00 -1.45 0.91", "S 1.72 -2.82 1.66", "S 1.87 -2.93 -1.82", "S -4.74 -2.73 1.55", "S -4.82 -2.76 -1.54", "Mo -4.73 0.92 0.00", "S -3.00 0.01 1.45", "S -3.19 0.02 -1.61"], "top_of_the_path": ["W -1.05 -1.29 0.29", "Mo 3.53 -2.12 -0.06", "Mo 1.48 1.30 -0.20", "S 2.89 -0.07 1.37", "S 3.13 -0.07 -1.61", "Mo -1.58 1.19 -0.13", "S -0.07 0.16 -1.67", "S -1.55 2.85 1.52", "S -1.65 2.92 -1.73", "Mo -0.04 3.79 -0.11", "S 1.48 2.86 1.51", "S 1.57 2.98 -1.77", "Mo -1.66 -4.60 0.10", "Mo -3.49 -2.03 0.08", "S -1.80 -2.86 1.83", "S -1.72 -2.73 -1.41", "Mo 1.64 -4.64 -0.01", "Mo 1.29 -1.17 -0.19", "S 1.67 -2.81 1.49", "S 1.84 -2.91 -1.69", "S -4.97 -2.85 1.69", "S -4.94 -2.85 -1.56", "Mo -4.74 0.88 0.05", "S -2.97 -0.05 1.52", "S -3.22 -0.08 -1.48"]}, "run_times": ["relaxation with r²SCAN+rVV10 in our DFT code (3 atoms): 6 s on 8 vCPUs (AMD EPYC).", "starting structures, relaxed by the learned potential PET-MAD-S 1.6 (80 atoms): 50 s on 4 vCPUs (AMD EPYC).", "r²SCAN+rVV10 relaxations in our DFT code, with searches for lower electronic states, 34 runs (80 to 81 atoms): 90 to 1,268 s each on 16 vCPUs (AMD EPYC, Intel Xeon).", "a search for resting places and paths, by the learned potential PET-MAD-S 1.6 (81 atoms): 2,087 s on 8 vCPUs (AMD EPYC).", "r²SCAN+rVV10 climbing elastic band in our DFT code, with a search for lower electronic states at its top, 11 runs (81 atoms): 988 to 2,460 s each on 16 vCPUs (AMD EPYC, Intel Xeon).", "single points in our DFT code, with searches for lower electronic states, by r²SCAN+rVV10, rev-vdW-DF2, RPBE, 6 runs (1 to 81 atoms): 36 to 1,007 s each on 16 vCPUs (AMD EPYC, Intel Xeon, Intel Xeon 6975P-C).", "HSE06+rVV10 single point in our DFT code, started from r²SCAN+rVV10's, with searches for lower electronic states, 5 runs (1 to 81 atoms): 16 to 66 s each on one H200.", "single points in our DFT code, with searches for lower electronic states, by r²SCAN+rVV10 (80 atoms): 275 s on 16 vCPUs (Intel Xeon).", "r²SCAN+rVV10 relaxation of the solid metal in our DFT code (1 atoms): 9 s on 8 vCPUs (AMD EPYC)."]}